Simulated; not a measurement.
{"formula": "Ni(SO4)2", "space_group": "C2/m", "property": "refractive index and optical absorption", "method": {"name": "r²SCAN+U+rVV10 by independent particles, moved to HSE06's gap, without excitons, local fields, phonons or spin–orbit coupling", "program": "dft", "known_error": "We have no test on magnets, and in our tests on 54 other crystals with direct gaps over 1.2 eV, it missed the refractive index measured below the gap by 3% on average."}, "notes": ["The onsets share the error of HSE06's gap. In our tests on 44 magnetic insulators of 3d metals, HSE06 missed the measured gap, mostly an edge of absorption, by 0.7 eV on average, and was usually too wide.", "Coordinates of k are in the reciprocal axes of the conventional cell.", "The remaining notes are on the crystal's structure and ground state.", "In our tests on oxides, the gap in r²SCAN with a U missed measured ones by 0.5 eV on average, and was about as often too wide as too narrow.", "r²SCAN+U+rVV10 can choose the wrong magnetic order, or give one to a crystal that really has none."], "caution": "Some of these results are doubtful; see the notes after them.", "structure": {"cell": {"a": 9.042, "b": 6.762, "c": 4.443, "beta": 98.87}, "sites": [["Ni", "2a", 0, 0, 0], ["S", "4i", 0.195, 0, 0.6549], ["O", "4i", 0.1707, 0, 0.3143], ["O", "4i", 0.353, 0, 0.7486], ["O", "8j", 0.1108, 0.1691, 0.7772]], "relaxed_in": "r²SCAN+U+rVV10 (U = 2.4 eV on Ni)", "starting_structure": "a calculated one from the Alexandria database"}, "values": {"refractive_index_at_long_wavelengths": 2.35, "electronic_permittivity": 5.85, "refractive_index_at_589_nm": 2.5, "refractive_index_at_589_nm_by_polarisation": {"at 40° from c": 2.89, "along b": 2.08, "at 31° from a": 2.53}, "birefringence_at_long_wavelengths": 1.38, "birefringence_at_589_nm": 0.809, "abbe_number": null, "onset_of_direct_absorption_at_1_per_μm_eV": 1.93, "onset_above_band_gap_eV": 0.1, "onset_of_direct_absorption_at_10_per_μm_eV": 1.93, "direct_absorption_at_589_nm_per_μm": 34, "efficiency_of_an_ideal_solar_cell_0.5_μm_thick_by_direct_absorption_percent": 22.7}, "ground_state": {"method": "r²SCAN+U+rVV10", "program": "dft", "energy_above_hull_meV_per_atom": 189, "magnetic_order": "ferrimagnetic", "kind_of_order_is_decided_in_this_method": false}, "notes_on_the_results": {"notes": ["Every transition is moved up by 1.22 eV, which makes the least direct gap 1.93 eV, as in HSE06. The band gap in HSE06 is 1.83 eV, and without phonons nothing is absorbed between the two.", "The transition across r²SCAN+U+rVV10's least direct gap, at a point near k = (0, 0.56, 0.5), is weak: its Kane energy 2|p|²/m is 0.32 eV, as a mean over polarisations. The first transition at that point whose mean Kane energy is 1 eV or more lies 2.61 eV higher. But absorption is strong just above that gap, so the transition across the least direct gap doesn't describe the edge.", "Some polarisation reaches 1 per μm at 1.93 eV, and at 2.18 eV all of them do, a spread of 0.24 eV. The first polarisation lies at 42° from c and the last at 34° from a, 90° apart.", "Up to 9 eV, the mean ε₂, smoothed, has 6 peaks, of which the lowest in energy and the most prominent are 15 at 2.0 eV, 4.8 at 3.5 eV, 3.7 at 4.6 eV and 1.3 at 6.5 eV.", "Light of 589 nm lies above the direct gap, so the index there is the real part of a complex one, which we haven't tested and which can change fast with the wavelength. The mean index doesn't rise from 656 nm to 486, where it is 4.04 and 1.88, so it has no Abbe number.", "The mean indices, the absorption, its onsets and the efficiency are from n and k averaged over the three principal polarisations, whose permittivities are the eigenvalues of the complex tensor. The electronic permittivity is the mean of those eigenvalues in the static limit, and so needn't be the mean index squared. At 589 nm the three polarisations have indices of 2.08, 2.53 and 2.89, and coefficients 4πk/λ of 2.3, 0.12 and 100 per μm. The onsets that are given for single polarisations are for linear ones, which needn't be these. Where the polarisations differ much, a real film or powder can be far from their mean, depending on its grains' size and orientation. Strong transitions at lower photon energies push at least one polarisation's ε₁ near or below zero there. Local fields and those transitions' lifetimes would move and weaken that resonance, so the values at this wavelength are only rough.", "Sunlight (AM1.5G) offers 18.7 mA/cm² above the band gap of 1.83 eV, of which a film 500 nm thick on a mirror, with no reflection at its front, absorbs 16.1 by direct transitions. With only the radiative loss of a perfect absorber with that gap, a film's efficiency would be 22.7%. That is as uncertain as the absorption near the edge.", "The shift exceeds the gap that it corrects, so the strength of the absorption near the edge is uncertain. Where that absorption is strong, the index is uncertain too, even at long wavelengths. In a magnet one shift for all transitions is crude, and those within an ion's own shell, which colour many such crystals, are missing. Local fields would lower the index and the absorption most for light polarised perpendicular to its chains.", "The remaining notes are on the crystal's structure and ground state.", "The crystal's relaxation moved far from the starting structure.", "The magnetic order is undecided, since the lowest states are too close to rank with confidence."]}, "run_times": {"this_property": ["HSE06 single point with band energies (11 atoms, 54 k-points, bands at 7 k-points, spin-polarised): 32 s on 16 vCPUs (AMD EPYC).", "PBEsol+U single point (11 atoms, 30 k-points, spin-polarised): 6 s on 4 vCPUs (AMD EPYC).", "HSE06 single point (11 atoms, 54 k-points, spin-polarised): 3.6 min on 16 vCPUs (AMD EPYC).", "r²SCAN+U+rVV10 single point with independent-particle optics, 2 runs (11 atoms, 288 k-points, spin-polarised): 44 s (1 k-point for the optics, 20 empty bands) and 4.3 min (36 empty bands) on 16 vCPUs (AMD EPYC).", "Together these used 2.5 vCPU-hours."]}}